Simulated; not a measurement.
{"formula": "Cr5Rh6Ga", "space_group": "Immm", "property": "plasma frequency and Fermi velocity", "method": {"name": "r²SCAN", "program": "The DFT code and BoltzTraP2 26.3.1", "known_error": "In our tests on 28 metals, its plasma frequencies missed the measured ones by 13% in the median and were mostly too high, most of all in the magnets Fe and FeSn, at 1.7 and 2.6 times the measured."}, "notes": ["BoltzTraP2 interpolated the bands from 5416 irreducible k-points. The sums over the Fermi surface are at 300 K, without spin–orbit coupling. The plasma frequency is Drude's, unscreened. All electrons are taken to have one mean free path λ, which isn't calculated. Correlations that make electrons heavier are left out.", "These are the figures of the magnetic order that is given, and can change much with that order.", "The remaining notes are on the crystal's structure and ground state.", "r²SCAN puts the magnetic metals Cr, Fe and Co too low in energy beside many of their compounds, so one that has been made can seem unstable, most of all where that element is among its competing phases.", "r²SCAN can give a metal moments that are too large, or that the real one lacks, and can choose the wrong order.", "r²SCAN's large moments on Cr made several metals' volumes over 5% too large in our tests."], "structure": {"cell": {"a": 3.92, "b": 7.09, "c": 11.748}, "sites": [["Cr", "2a", 0, 0, 0], ["Cr", "4i", 0, 0, 0.3224], ["Cr", "4j", 0.5, 0, 0.1588], ["Rh", "4h", 0, 0.2338, 0.5], ["Rh", "8l", 0, 0.2574, 0.1664], ["Ga", "2d", 0.5, 0, 0.5]], "relaxed_in": "r²SCAN", "starting_structure": "a calculated one from the Alexandria database"}, "values": {"plasma_frequency_eV": 2.97, "rms_fermi_velocity_1e5_m_per_s": 2.48, "resistivity_times_mean_free_path_1e-16_ohm_m2": 15.0, "lowest_plasma_frequency_eV": 2.72, "highest_plasma_frequency_eV": 3.18, "resistivity_times_mean_free_path_along_best_axis_1e-16_ohm_m2": 12.9, "resistivity_times_mean_free_path_along_worst_axis_1e-16_ohm_m2": 19.8}, "ground_state": {"method": "r²SCAN", "program": "dft", "energy_above_hull_meV_per_atom": 21, "magnetic_order": "antiferromagnetic"}, "notes_on_the_results": {"notes": ["The plasma frequency is 3.18 eV along a, 3.01 along b and 2.72 along c, with a root mean square of 2.97. On their own k-mesh, these sums have 0.75 states per eV and atom at the Fermi level.", "The resistivity times λ is 12.9 × 10⁻¹⁶ Ω m² along a, 13.9 along b and 19.8 along c, with a harmonic mean of 15.0."]}, "run_times": {"this_property": ["r²SCAN single point with band energies, 48 runs (24 atoms, 270 k-points, spin-polarised): from 33 s (bands at 50 k-points) to 3.8 min (bands at 246 k-points) on 16 vCPUs, summing to 77 min.", "BoltzTraP2, band interpolation and Boltzmann transport, 5 runs (24 atoms): from 5 s (36 bands, 50 irreducible k-points) to 27 s (40 bands, 1,938 irreducible k-points) on 4 vCPUs (Intel Xeon), summing to 55 s.", "BoltzTraP2, band interpolation and Boltzmann transport (24 atoms, 40 bands, 5,416 irreducible k-points): 2.0 min on 32 vCPUs (AMD EPYC).", "Together these used 22 vCPU-hours."]}}